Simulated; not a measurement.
{"formula": "Ca3WO6", "space_group": "R-3", "property": "spin–orbit splittings at the band edges", "method": {"name": "r²SCAN with spin–orbit coupling", "program": "dft", "known_error": "In our tests on 11 semiconductors with no atom heavier than tellurium, r²SCAN's split-off energies were typically 5% under the measured ones (in Carrier and Wei, arXiv:cond-mat/0403409), while its gaps are usually too narrow, and its spin splittings have had only one test against measurement (Sakano et al., arXiv:1205.3005)."}, "notes": ["The bands, and so the gap, were made self-consistent with spin–orbit coupling, with no atom moved.", "The crystal has an inversion, which with time reversal keeps every level twofold, so no band's spins are split.", "Coordinates of k are in the reciprocal axes of the conventional cell.", "The remaining notes are on the crystal's structure and ground state.", "In a wide-gap oxide of Ti, V, Nb, Ta, Mo or W, the gap in r²SCAN is typically 0 to 15% below the measured edge of absorption, by our tests."], "values": {"r²SCAN_gap_without_the_coupling_eV": 3.81, "r²SCAN_gap_with_the_coupling_eV": 3.74, "valence_top_at": "zone-boundary point k = (0.5, 0.5, 0)", "conduction_bottom_at": "zone-boundary point k = (0.5, 0.5, 0)", "valence_spin_splitting_meV": 0, "valence_spin_splitting_coefficient_α_eV_Å": 0, "conduction_spin_splitting_meV": 0, "conduction_spin_splitting_coefficient_α_eV_Å": 0}, "measured": ["Measured on Ca3WO6 (P21/c): band gap 3.6 eV (powder, diffuse reflectance)."], "structure": {"cell": {"a": 9.358, "c": 10.968}, "sites": [["Ca", "18f", 0.0415, 0.2697, 0.2057], ["W", "3a", 0, 0, 0], ["W", "3b", 0, 0, 0.5], ["O", "18f", 0.0261, 0.1773, 0.896], ["O", "18f", 0.0275, 0.1852, 0.4039]], "relaxed_in": "r²SCAN", "starting_structure": "a calculated one from the Alexandria database"}, "ground_state": {"method": "r²SCAN", "program": "dft", "energy_above_hull_meV_per_atom": 0, "magnetic_order": "none"}, "notes_on_the_results": {"notes": ["Without the coupling, neither edge is a threefold level that lies clear of the other bands, so no split-off energy is given."]}, "run_times": {"this_property": ["r²SCAN+SOC single point with band energies (20 atoms, 54 k-points, with a search for the band edges over many further k-points): 19 s on 16 vCPUs (AMD EPYC)."]}}